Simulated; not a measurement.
{"formula": "PNH3F5", "space_group": "P2_1/c", "property": "electric field gradients and quadrupole couplings", "method": {"name": "r²SCAN+rVV10", "program": "dft", "known_error": "In our tests on 74 crystals, 83 quadrupole couplings of various elements lay typically 10% from the measured ones, and within 25% four times in five, though small ones can be far off."}, "notes": ["The gradients are for atoms at rest. Vzz is the tensor's principal value of largest size. A coupling is the size of eQVzz/h, for the isotope's tabulated quadrupole moment Q (Stone, IAEA, INDC(NDS)-0833, 2021). A site's number counts its element's sites in the structure's order.", "Our tests had no ²H, and no ¹⁴N in a molecule. Where water or a CH₃, NH₃ or NH₄ group turns, a measured coupling is an average, and can be far smaller.", "The remaining notes are on the crystal's structure and ground state.", "In a crystal of molecules, the gap in r²SCAN+rVV10 was typically 35 to 45% narrower than by G₀W₀ in our tests."], "structure": {"cell": {"a": 4.699, "b": 8.947, "c": 9.428, "beta": 117.73}, "sites": [["P", "4e", 0.1417, 0.1147, 0.2487], ["N", "4e", 0.4621, 0.2294, 0.4025], ["H", "4e", 0.3381, 0.6661, 0.0322], ["H", "4e", 0.3869, 0.2274, 0.9798], ["H", "4e", 0.4737, 0.6834, 0.6466], ["F", "4e", 0.1167, 0.7303, 0.2466], ["F", "4e", 0.1332, 0.0202, 0.3918], ["F", "4e", 0.1642, 0.2176, 0.1121], ["F", "4e", 0.1383, 0.5171, 0.3851], ["F", "4e", 0.4143, 0.0057, 0.2489]], "relaxed_in": "r²SCAN+rVV10", "starting_structure": "a calculated one from the Materials Project"}, "values": {"sites": {"P": {"Vzz_1e21_V_per_m2": -1.02, "asymmetry": 0.52}, "N": {"Vzz_1e21_V_per_m2": -0.93, "asymmetry": 0.15, "Vzz_axis": "towards a neighbouring P", "isotope": "14N", "quadrupole_coupling_size_MHz": 0.458, "highest_NQR_line_MHz": 0.361}, "H1": {"Vzz_1e21_V_per_m2": 3.21, "asymmetry": 0.0, "isotope": "2H", "quadrupole_coupling_size_MHz": 0.222, "highest_NQR_line_MHz": 0.166}, "H2": {"Vzz_1e21_V_per_m2": 3.16, "asymmetry": 0.01, "isotope": "2H", "quadrupole_coupling_size_MHz": 0.219, "highest_NQR_line_MHz": 0.164}, "H3": {"Vzz_1e21_V_per_m2": 3.18, "asymmetry": 0.01, "isotope": "2H", "quadrupole_coupling_size_MHz": 0.22, "highest_NQR_line_MHz": 0.165}, "F1": {"Vzz_1e21_V_per_m2": 18.9, "asymmetry": 0.05}, "F2": {"Vzz_1e21_V_per_m2": 19.0, "asymmetry": 0.03}, "F3": {"Vzz_1e21_V_per_m2": 18.9, "asymmetry": 0.04}, "F4": {"Vzz_1e21_V_per_m2": 19.3, "asymmetry": 0.04}, "F5": {"Vzz_1e21_V_per_m2": 19.3, "asymmetry": 0.07}}}, "ground_state": {"method": "r²SCAN+rVV10", "program": "dft", "energy_above_hull_meV_per_atom": 0, "magnetic_order": "none"}, "notes_on_the_results": {"notes": ["By Löwdin's projections, N's p orbital along the axis of Vzz holds 1.46 electrons, and the two across it 1.40 each on average. These counts move charge from anions to cations, so they compare only between sites with like neighbours, and to about 0.03 electron. In our tests an imbalance of under 0.2 electron followed the gradient poorly."]}, "run_times": {"this_property": ["r²SCAN+rVV10 single point with electric field gradients (40 atoms, 108 k-points): 9 s on 16 vCPUs (AMD EPYC).", "r²SCAN+rVV10 single point (40 atoms, 108 k-points): 29 s on 16 vCPUs (Intel Xeon).", "Together these used 10 vCPU-minutes."]}}